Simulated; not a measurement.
{"formula": "K2Np3SnS8", "space_group": "R3m", "property": "refractive index and optical absorption", "method": {"name": "r²SCAN+rVV10 by independent particles, moved to HSE06's gap, without excitons, local fields, phonons or spin–orbit coupling", "program": "dft", "known_error": "We have no test on magnets, and in our tests on 54 other crystals with direct gaps over 1.2 eV, it missed the refractive index measured below the gap by 3% on average."}, "notes": ["In a magnet one shift for all transitions is crude, and those within an ion's own shell, which colour many such crystals, are missing. With Np, spin–orbit coupling could lower the edge by anything from almost nothing to about 1.2 eV, and no value from this spectrum is corrected for that. If p, d or f levels of Np form a band edge, spin–orbit coupling mixes them, which can brighten a weak or forbidden transition, though not one that parity forbids. r²SCAN+rVV10 misplaces the f levels of Np, so the transitions from or to them are unreliable.", "Spin–orbit coupling, which is left out, splits a partly filled f shell, and may change the gap and this spectrum markedly.", "The onsets share the error of HSE06's gap. We have no test on such magnets, and in our tests on four magnetic dioxides of actinides HSE06 missed the measured gap by 0.3 eV on average.", "The remaining notes are on the crystal's structure and ground state.", "A partly filled 5f shell has several states in r²SCAN, and a calculation can end in one that is up to 0.1 eV per atom above the lowest, with another gap and another ranking of the magnetic orders.", "The ground state's moments on neptunium are the spins alone, without the orbital moments that spin–orbit coupling brings. The real moments on neptunium, and their order, may be quite different, or they may vanish.", "r²SCAN puts the filled 5f levels of neptunium too high and the empty ones too low, so the real gap may be much wider than r²SCAN's.", "r²SCAN+rVV10 can choose the wrong magnetic order, or give one to a crystal that really has none."], "caution": "Some of these results are doubtful; see the notes after them.", "values": {"refractive_index_at_long_wavelengths": 2.35, "electronic_permittivity": 5.51, "refractive_index_at_589_nm": 2.77, "refractive_index_at_589_nm_by_polarisation": {"across c": 2.93, "along c": 2.4}, "birefringence_at_long_wavelengths": 0.226, "birefringence_at_589_nm": 0.567, "abbe_number": null, "onset_of_direct_absorption_at_1_per_μm_eV": 1.99, "onset_above_band_gap_eV": 0.01, "onset_of_direct_absorption_at_10_per_μm_eV": 2.4, "direct_absorption_at_589_nm_per_μm": 3.8, "efficiency_of_an_ideal_solar_cell_0.5_μm_thick_by_direct_absorption_percent": 22.7}, "structure": {"cell": {"a": 8.062, "c": 22.828}, "sites": [["K", "3a", 0, 0, 0], ["K", "3a", 0, 0, 0.3644], ["Np", "9b", 0.1644, 0.8356, 0.1994], ["Sn", "3a", 0, 0, 0.7533], ["S", "3a", 0, 0, 0.1346], ["S", "3a", 0, 0, 0.5916], ["S", "9b", 0.1626, 0.8374, 0.4671], ["S", "9b", 0.1812, 0.8188, 0.9276]], "relaxed_in": "r²SCAN+rVV10", "starting_structure": "a calculated one from the Alexandria database"}, "ground_state": {"method": "r²SCAN+rVV10", "program": "dft", "energy_above_hull_meV_per_atom": 134, "magnetic_order": "antiferromagnetic"}, "notes_on_the_results": {"notes": ["Every transition is moved up by 0.94 eV, which makes the least direct gap 1.98 eV, as in HSE06. That is also its band gap.", "The transition across r²SCAN+rVV10's least direct gap is weak: its Kane energy 2|p|²/m is 0.05 eV, as a mean over polarisations (0.00 across c and 0.14 along c). The first transition at that point whose mean Kane energy is 1 eV or more lies 1.83 eV higher.", "The polarisations' onsets lie close together: their spread, from where one reaches 1 per μm to where all do, is 0.08 eV.", "Up to 9 eV, the mean ε₂, smoothed by 0.1 eV, has peaks of 2.5 at 2.6 eV and 5.8 at 5.4 eV.", "Light of 589 nm lies above the direct gap, so the index there is the real part of a complex one, which we haven't tested and which can change fast with the wavelength. The mean index doesn't rise from 656 nm to 486, where it is 2.63 and 2.57, so it has no Abbe number.", "Sunlight (AM1.5G) offers 15.0 mA/cm² above the band gap of 1.98 eV, of which a film 500 nm thick on a mirror, with no reflection at its front, absorbs 14.6. With only the radiative loss of a perfect absorber with that gap, a film's efficiency would be 22.7%.", "The order of its spins splits polarisations that the given structure makes alike, so the spread of the onsets is unsure, and the birefringence may owe something to that order."]}, "run_times": {"this_property": ["HSE06 single point with band energies, with its SCF unconverged, 2 runs (28 atoms, 15 k-points, bands at 6 k-points, spin-polarised): 3.5 to 4.0 min each on 32 vCPUs (Intel Xeon).", "PBEsol+U single point, 2 runs (28 atoms, 4 k-points, spin-polarised): 40 s to 5.6 min each on 4 vCPUs (Intel Xeon).", "PBEsol+U search for the lowest filling of the orbitals (28 atoms, 4 k-points, spin-polarised, light settings): 10 min on 4 vCPUs (Intel Xeon).", "HSE06 single point with band energies (28 atoms, 15 k-points, bands at 6 k-points, spin-polarised): 30 min on 32 vCPUs (Intel Xeon).", "r²SCAN+rVV10 single point with independent-particle optics, with its SCF unconverged, 2 runs (28 atoms, 64 k-points, 221 empty bands, spin-polarised): 21 to 36 min each on 16 vCPUs (Intel Xeon).", "r²SCAN+rVV10 single point with independent-particle optics (28 atoms, 64 k-points, 221 empty bands, k·p interpolation between the k-points, spin-polarised): 88 min on 32 vCPUs (Intel Xeon).", "r²SCAN+rVV10 single point with independent-particle optics (28 atoms, 64 k-points, 1 k-point for the optics, 117 empty bands, spin-polarised): 41 min on 16 vCPUs (Intel Xeon).", "Together these used 95 vCPU-hours."]}}